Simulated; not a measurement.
{"formula": "TiTaNb2", "space_group": "F-43m", "property": "magnetic ground state among collinear orders", "method": {"name": "r²SCAN", "program": "dft", "known_error": "On metals with no moment on V to Ni or in an f shell in our tests, it told rightly whether a magnet has a net moment or is an antiferromagnet in 4 of 7, gave moments to 7 of 18 that have no magnetic order, and made weak magnets' moments several times too large. Its competing phases and elements may have used any of our builds. Put on one zero, their energies agreed within 0.13 meV per atom in nine of ten, but about one magnetic run in fifty ended in another state."}, "notes": ["The moments are spins alone, and a site's is that within a sphere whose radius is about 0.4 of its atom's shortest bond.", "A label such as Nb1 counts that element's sites, in the structure's order.", "The values with spin–orbit coupling rest on a further run, with no atom moved and the spins started along c. All the others leave it out.", "r²SCAN can give a metal moments that are too large, or that the real one lacks, and can choose the wrong order."], "caution": "Some of these results are doubtful; see the notes after them.", "values": {"magnetic_order": "ferromagnetic", "kind_of_order_is_decided_in_this_method": true, "net_moment_μB_per_formula_unit": 1.28, "magnetisation_T": 0.21, "site_moments_μB": {"Ti": 0.71, "Ta": 0.2, "Nb1": -0.18, "Nb2": 0.18}, "spin_polarisation_at_fermi_level_percent": -1, "with_spin_orbit": {"sizes_of_spin_moments_μB": {"Ti": 0.67, "Ta": 0.19, "Nb": 0.17}, "net_spin_moment_μB_per_formula_unit": 1.17}, "without_it_on_the_same_k_points": {"sizes_of_spin_moments_μB": {"Ti": 0.67, "Ta": 0.19, "Nb": 0.17}, "net_spin_moment_μB_per_formula_unit": 1.16}, "list_of_orders": [{"order": "parallel spins", "energy_meV_per_magnetic_atom": 0}, {"order": "spins opposed in 1/4 of the Ti–Ti pairs at 4.66 Å", "energy_meV_per_magnetic_atom": 20}, {"order": "spins opposed in half of the Ti–Ti pairs at 4.66 Å (0.5 μB on Ti)", "energy_meV_per_magnetic_atom": 27}, {"order": "spins opposed in 2/3 of the Ti–Ti pairs at 4.66 Å (0.3 μB on Ti)", "energy_meV_per_magnetic_atom": 64}]}, "structure": {"cell": {"a": 6.586}, "sites": [["Ti", "4a", 0, 0, 0], ["Ta", "4c", 0.25, 0.25, 0.25], ["Nb", "4b", 0.5, 0.5, 0.5], ["Nb", "4d", 0.75, 0.75, 0.75]], "relaxed_in": "r²SCAN", "starting_structure": "a calculated one from the Open Quantum Materials Database"}, "ground_state": {"method": "r²SCAN", "program": "dft", "energy_above_hull_meV_per_atom": 55}, "notes_on_the_results": {"notes": ["By their coarse meshes of k-points, the list's energies can be several meV off.", "The polarisation is averaged over about 0.1 eV, and is negative since it favours the minority spin.", "This is the lowest state found from six collinear starts. The list's distances and energies, per Ti, are from rougher runs with fewer k-points, on the structure relaxed from parallel spins. With the two compared states relaxed and with the full k-points, the best other state of short period (spins opposed in half of the pairs at 4.66 Å) lies 14.7 meV per Ti higher. An order that turns over less often, as with two layers up and two down, or unevenly, as with one spin in four, lies closer to parallel spins, at +11.1 meV per Ti with the full k-points, but isn't counted as the best other state. The list leaves out the state without moments, which lies at +68."]}}